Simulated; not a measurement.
{"formula": "RbAuI3", "space_group": "C2/m", "property": "band gap", "method": {"name": "HSE06, without phonons or spin–orbit coupling, but for the values that name the coupling", "program": "dft", "known_error": "In our one test on a compound with trivalent Cu, Ag or Au, the mixed-valent AgO, HSE06's gap was a few tenths of an eV narrower than the measured one, though it often overstates other metals' gaps between d levels."}, "notes": ["HSE06's band edges were sought on its k-mesh, at points where the ground state's bands lie at or near their edges, and where its own levels pointed to a narrower gap. So a place that symmetry doesn't fix is usually taken from those bands, and is only rough.", "The change that spin–orbit coupling makes to the gap is from HSE06 made self-consistent with it.", "Coordinates of k are in the reciprocal axes of the conventional cell."], "values": {"band_gap_eV": 0.86, "gap_type": "indirect", "valence_top_at": "near k = (0.67, 0, −0.44)", "conduction_bottom_at": "near k = (0, 0.5, 0)", "least_direct_gap_eV": 0.94, "least_direct_gap_at": "near k = (0.01, 0.48, 0)", "band_gap_with_spin_orbit_eV": 0.78, "least_direct_gap_with_spin_orbit_eV": 0.91}, "measured": ["Measured: band gap 1.11 eV (distorted double perovskite, monoclinic, powder absorption spectroscopy)."], "structure": {"cell": {"a": 13.411, "b": 7.923, "c": 8.559, "beta": 119.11}, "sites": [["Rb", "4i", 0.2265, 0, 0.7223], ["Au", "2a", 0, 0, 0], ["Au", "2d", 0, 0.5, 0.5], ["I", "4i", 0.2221, 0, 0.1485], ["I", "8j", 0.0355, 0.2625, 0.3094]], "relaxed_in": "r²SCAN+rVV10", "starting_structure": "a measured one from the Crystallography Open Database"}, "ground_state": {"method": "r²SCAN+rVV10", "program": "dft", "energy_above_hull_meV_per_atom": 0, "band_gap_eV": 0.58, "band_gap_with_spin_orbit_eV": 0.51, "magnetic_order": "none"}, "notes_on_the_results": {"notes": ["The coupling changes the ground state's gap, and its direct gaps on average, by so little that the bands are taken not to be inverted by it.", "In hindsight, the test on AgO probably shows no error of HSE06's."]}, "run_times": {"this_property": ["HSE06 single point with band energies (10 atoms, 48 k-points, bands at 9 k-points): 47 s on 32 vCPUs (AMD EPYC).", "HSE06 single point with band energies, 2 runs (10 atoms): 38 s (16 k-points, bands at 9 k-points) and 49 s (3×3×3 k-mesh, bands at 11 k-points) on 16 vCPUs (AMD EPYC).", "HSE06+SOC single point with band energies (10 atoms, 3×3×3 k-mesh, bands at 2 k-points): 2.6 min on 32 vCPUs (AMD EPYC).", "Together these used 2.2 vCPU-hours."]}}